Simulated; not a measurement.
{"formula": "Sr2CuF6", "space_group": "Cmce", "property": "magnetic ordering temperature, exchange couplings and magnons", "method": {"name": "r²SCAN fit to collinear orders' energies, with a classical Monte Carlo", "program": "The DFT code and UppASD 6.0.2", "known_error": "On insulators in our tests, it came within a quarter of the measured ordering temperature for 8 of 17, and was mostly too high."}, "notes": ["These values belong to the calculated collinear order, which may well not be the real one, and another order would have others.", "The couplings are from the energies of collinear orders, with the relaxed crystal held. 13 runs were made, in cells of up to 36 atoms. The k-meshes have 16 to 36 points.", "The Curie–Weiss temperature is much rougher than an ordering temperature, and can have the wrong sign where couplings compete.", "With the same couplings, quantum spins S would have mean-field and Curie–Weiss temperatures (S + 1)/S times as large as these classical ones.", "The remaining notes are on the crystal's structure and ground state.", "r²SCAN can choose the wrong magnetic order, or give one to a crystal that really has none."], "caution": "Some of these results are doubtful; see the notes after them.", "structure": {"cell": {"a": 16.401, "b": 5.72, "c": 5.716}, "sites": [["Sr", "8d", 0.3384, 0, 0], ["Cu", "4a", 0, 0, 0], ["F", "8e", 0.25, 0.2564, 0.25], ["F", "16g", 0.0805, 0.1667, 0.1671]], "relaxed_in": "r²SCAN", "starting_structure": "a measured one from the Crystallography Open Database"}, "values": {"curie_temperature_K": null}, "ground_state": {"method": "r²SCAN", "program": "dft", "energy_above_hull_meV_per_atom": 2, "magnetic_order": "ferromagnetic", "kind_of_order_is_decided_in_this_method": false}, "notes_on_the_results": {"notes": ["This fit gave KCuF₃ five times its measured temperature, so with spins on Cu none of the figures below is given as a value.", "They are fitted to E = −Σ J e·e over pairs of unit vectors, so a positive J favours parallel spins. There are 5 couplings, out to 8.7 Å, which take in those of longer bonds. The fit has no separate term for one bond within that reach. The fit misses the energies by 0.00 meV per spin, where those energies span 0.09 meV per spin. The spins are Cu 1.0 μB, by the orders' net moments.", "The chief couplings in meV, each with the first atom's number of such neighbours: Cu–Cu +0.02 (4 at 4.04 Å), −0.01 (4 at 5.72 Å), 0.00 (2 at 8.09 Å), 0.00 (4 at 8.68 Å).", "All of one atom's couplings add up to: Cu +0.02 meV.", "Cooled in UppASD, the model ends in a spiral or canted state, 0.02 meV per spin below this order. That gain is 64.1% of the cooled state's energy. In that state the Cu–Cu pairs at 4.04 Å that are parallel in this order have a mean cosine of 0.00, and the Cu–Cu pairs at 5.72 Å that are parallel in this order have a mean cosine of −1.00.", "In a classical Monte Carlo (UppASD) the cooled state orders at 0.07 K, against 0.21 K in mean field. That state isn't the collinear order that was calculated. Its layers or chains are hardly coupled, or their couplings cancel, and a lone layer or chain of such spins never quite orders. So the Monte Carlo's figure is only an estimate: the temperature at which the order spreads across the finite sample that was simulated, or across one of its layers. Whether and where the real crystal orders would depend on its anisotropy and on quantum fluctuations, which are left out. The Curie–Weiss temperature is +0.07 K.", "The remaining notes are on the crystal's structure and ground state.", "Learned potentials relaxed some other structures of this formula and put them higher, and DFT didn't calculate them, so one may still be lower.", "The magnetic order is undecided, since the lowest states are too close to rank with confidence.", "Without a U, the gap in r²SCAN of a compound with moments on an open d shell can be several times too narrow."]}, "run_times": {"this_property": ["r²SCAN single point, 7 runs (spin-polarised): from 23 s (18 atoms, 36 k-points) to 55 s (36 atoms, 16 k-points) on 4 vCPUs (AMD EPYC), summing to 5.0 min.", "r²SCAN single point, 6 runs (36 atoms, spin-polarised): from 19 s (24 k-points) to 30 s (18 k-points) on 16 vCPUs, summing to 2.3 min.", "UppASD, classical Heisenberg Monte Carlo temperature scan with the model's ground state (2 spins and 14 couplings per cell, supercells of some thousands of spins): 92 s on 16 vCPUs (AMD EPYC).", "Together these used 81 vCPU-minutes."]}}